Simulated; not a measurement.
{"formula": "LiCmPo2", "space_group": "R-3m", "property": "relaxed structure and formation energy", "method": {"name": "r²SCAN+rVV10", "program": "dft", "known_error": "On compounds of Pa to Cm in our tests, with or without rVV10, it missed over 50 measured formation enthalpies by 0.07 to 0.08 eV per atom and 147 volumes by 2.2% on average."}, "notes": ["DFT took every step of the relaxation. No distortion of lower symmetry was looked for, except any that an order of spins or orbitals brings, so the crystal may be unstable against one.", "The values with spin–orbit coupling rest on a further run, with no atom moved and the spins started along c. All the others leave it out. With Pa to Cm we haven't tested the coupling's effect on the formation energy against measurement, and it can differ much between functionals and between programs.", "The hull is built from a list of measured and predicted phases of these elements, in the same method. Most of those were relaxed by a learned potential and then loosely by DFT, which in a few left the potential's cell as it was.", "In our tests the cohesive energies of Th to Cm missed by up to 1 eV per atom.", "Without spin–orbit coupling, which lowers free atoms of Tl, Pb, Bi and Po, the cohesive energy is too high.", "The density takes Po's mass number as 209.", "The density takes Cm's mass number as 247.", "Nearly all the compounds of Cm and Po from which the hull is built are copies of like elements' compounds, so a missing competing phase is likelier than usual.", "Its gap is called direct or indirect in the zone of the magnetic cell, which is twice as large as the crystal's primitive cell and folds its bands.", "Its two gaps alone don't show whether spin–orbit coupling has inverted the bands.", "Without spin–orbit coupling, the gap in r²SCAN+rVV10 of a compound of Pb, Bi or Po can be far wider than the real one, as it is in PbTe and Bi₂Te₃.", "With spin–orbit coupling a gap in r²SCAN+rVV10 is usually too narrow, unless the bands are inverted, so it needn't be nearer the real one than the gap without.", "r²SCAN+rVV10 can choose the wrong magnetic order, or give one to a crystal that really has none."], "structure": {"cell": {"a": 4.491, "c": 21.646}, "sites": [["Li", "3a", 0, 0, 0], ["Cm", "3b", 0, 0, 0.5], ["Po", "6c", 0, 0, 0.254]], "relaxed_in": "r²SCAN+rVV10", "before_relaxation": {"source": "a guess, made by putting other elements into another crystal's structure, with its cell estimated from like compounds, by learned potentials and a fit to DFT's volumes", "space_group": "R-3m", "cell": {"a": 4.511, "c": 21.382}, "sites": [["Li", "3a", 0, 0, 0], ["Cm", "3b", 0, 0, 0.5], ["Po", "6c", 0, 0, 0.254]]}}, "values": {"formation_energy_eV_per_atom": -1.155, "energy_above_hull_meV_per_atom": 0, "cohesive_energy_eV_per_atom": 3.82, "band_gap_eV": 1.14, "gap_is_direct": false, "least_direct_gap_eV": 1.42, "density_g_per_cm3": 8.85, "volume_Å3_per_atom": 31.51, "magnetic_order": "antiferromagnetic", "kind_of_order_is_decided_in_this_method": true, "net_moment_μB_per_formula_unit": 0.0, "formation_energy_with_spin_orbit_eV_per_atom": -1.049, "band_gap_with_spin_orbit_eV": 0.43, "dimensions_of_bonding": 3, "is_polar": false, "nearest_neighbours_Å": {"Li–Po": 3.11, "Cm–Po": 3.21}, "neighbours": {"Li": "6 Po at 3.11 Å [octahedron]", "Cm": "6 Po at 3.21 Å [octahedron]", "Po": "3 Li at 3.11 Å and 3 Cm at 3.21 Å"}, "lowest_mixture_of_other_formulas": [{"formula": "Cm2Po3", "space_group": "Pnma", "share_of_atoms": 0.625, "formation_energy_eV_per_atom": -1.22, "structure_is_by_analogy": true}, {"formula": "Li2Po", "space_group": "Fm-3m", "share_of_atoms": 0.375, "formation_energy_eV_per_atom": -0.981, "structure_is_by_analogy": true}], "energy_above_that_mixture_meV_per_atom": -24}, "notes_on_the_results": {"notes": ["The formation energy is relative to bcc Li, antiferromagnetic distorted double hcp Cm and simple cubic Po.", "Another structure of this formula, one built by analogy with a form of LiSmSe₂, in space group I4_1/amd, lies 27 meV per atom above the crystal.", "The relaxed crystal is itself among the listed phases, one built by analogy with a form of KNdTe₂.", "Polonium and curium have no stable isotopes, so this crystal is radioactive."]}, "run_times": {"relaxation_and_ground_state": ["r²SCAN+rVV10 single point, 6 runs (spin-polarised): from 20 s (4 atoms, 108 k-points) to 54 s (4 atoms, 338 k-points) on 4 vCPUs (Intel Xeon), summing to 2.9 min.", "r²SCAN+rVV10 single point, 3 runs (8 atoms, spin-polarised): from 14 s (100 k-points, light settings) to 21 s (196 k-points) on 16 vCPUs (Intel Xeon), summing to 49 s.", "r²SCAN+rVV10 relaxation (4 atoms, 196 k-points, spin-polarised, 9 steps): 2.2 min on 4 vCPUs (Intel Xeon).", "r²SCAN+rVV10 single point with band energies, 4 runs (8 atoms, 196 k-points, spin-polarised): from 19 s (bands at 20 k-points) to 41 s (bands at 100 k-points) on 16 vCPUs (Intel Xeon), summing to 2.1 min.", "r²SCAN+rVV10 single point with band energies (8 atoms, 24 k-points, bands at 11 k-points, spin-polarised): 31 s on 4 vCPUs (Intel Xeon).", "r²SCAN+rVV10+SOC single point with band energies, 2 runs (8 atoms, 24 k-points): 1.7 min (bands at 11 k-points) and 4.3 min (with a search for the band edges over many further k-points) on 16 vCPUs (Intel Xeon).", "Together these used 2.8 vCPU-hours."]}}